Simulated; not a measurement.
{"formula": "Ca2Pt3ZnGe4", "space_group": "P-4m2", "property": "optical response and colour of a metal", "method": {"name": "r²SCAN", "program": "dft", "known_error": "In our tests on 21 metals, its reflectance near 633 nm missed the measured one by 4 percentage points in the median, but by 19 to 28 in copper, TiN and AuAl₂, and in an earlier test by 38 in VN."}, "notes": ["The spectrum is that of independent particles, without local fields or spin–orbit coupling. The free electrons' damping isn't calculated, but taken as 0.1 eV. The transitions between bands are smeared by 0.1 eV, and their lifetimes, which would smooth peaks and dips, are left out.", "A reflectance is a flat surface's at normal incidence, and the colour is that of its mirror reflection in daylight. They and ε are means over polarisations. The film is free-standing and has that mean ε, and the sunlight is AM1.5G. The sphere is far smaller than the wavelength, and a value for a range is a mean over photon energy.", "The lowest plasmon is taken as the first energy at which ε₁ rises through zero with an ε₂ under 2, or under 5 if that zero is sharp. The strongest peak of energy loss can lie far higher. Over 8 eV ε₁ often grazes zero, so the plasmon can be many eV wide, and another zero could have counted. Its energy hasn't been tested against measurement."], "structure": {"cell": {"a": 4.27, "c": 10.312}, "sites": [["Ca", "2g", 0, 0.5, 0.2485], ["Pt", "1a", 0, 0, 0], ["Pt", "2g", 0, 0.5, 0.6252], ["Zn", "1b", 0.5, 0.5, 0], ["Ge", "1c", 0.5, 0.5, 0.5], ["Ge", "1d", 0, 0, 0.5], ["Ge", "2g", 0, 0.5, 0.8637]], "relaxed_in": "r²SCAN", "starting_structure": "a calculated one from the Alexandria database"}, "values": {"unscreened_plasma_energy_of_free_electrons_eV": 5.2, "least_unscreened_plasma_energy_over_polarisations_eV": 4.14, "polarisation_of_plasmon_and_onset": "across c", "lowest_plasmon_eV": 14.62, "interband_onset_eV": null, "reflectance_percent": {"450 nm": 43, "550 nm": 53, "633 nm": 60, "650 nm": 60}, "permittivity_at_633_nm": {"ε1": -7.3, "ε2": 13}, "interband_ε2": {"0.5 eV": 60, "0.75 eV": 45, "1 eV": 24, "1.25 eV": 18, "1.5 eV": 17, "2 eV": 12, "3 eV": 8.0, "5 eV": 6.8}, "plasmonic_quality_−ε1/ε2_at_633_nm": 0.57, "colour_CIELAB": {"L*": 78, "a*": 1, "b*": 11, "C*": 11}, "sunlight_absorbed_by_an_opaque_piece_percent": 37, "daylight_through_a_10_nm_film_percent": 38, "width_of_hyperbolic_range_eV": 0.0, "absorption_of_a_small_sphere_in_water_um2_per_um3": {"400 to 700 nm": 26, "700 to 1350 nm": 6.1}, "mean_interband_ε2_from_800_to_2500_nm": 30}, "ground_state": {"method": "r²SCAN", "program": "dft", "energy_above_hull_meV_per_atom": 26, "magnetic_order": "none"}, "notes_on_the_results": {"notes": ["The free electrons' plasma energy is 5.20 eV (5.7 across c and 4.1 along c). The plasmon is given for light polarised across c, where the crystal conducts best. That polarisation's ε₁ first rises through zero at 2.71 eV, but with an ε₂ of 9.3 that is too damped to count as a plasmon. The lowest zero that is sharp, or has little loss, is the plasmon at 14.62 eV.", "For light polarised across c, the ε₂ of the transitions between bands is already over 1 at 0.3 eV, the lowest energy that is looked at, so no onset is given. A clear window, in which it stays under 1 just above the plasmon, is looked for only where the plasmon lies under 5 eV.", "At 633 nm, depending on the polarisation, it reflects 57% across c and 66% along c, a contrast of 10 points by the unrounded values.", "Between 0.5 and 5 eV, a small sphere of it in water absorbs with its most prominent peak at 2.82 eV, where its cross-section for each volume is 37 μm² per μm³ and ε is −2.2 + 5.1i for the polarisation that absorbs most. By 5 eV that cross-section has risen further, to 57. The sphere's plasmon needs ε₁ near −3.5 and a small ε₂.", "From 4.87 eV to 6.06 eV, ε₁ is negative for one polarisation and positive for another, and that is the widest of several such stretches. But to count as hyperbolic it has to be larger in size than ε₂ in both, and no such range is 0.05 eV wide. Within that stretch it comes nearest at 5.62 eV, where ε is 1.5 + 7.1i across c and −1.6 + 7.5i along c."]}, "run_times": {"this_property": ["r²SCAN single point with independent-particle optics (10 atoms, 294 k-points, 147-point k-mesh for the optics, 154 bands, k·p interpolation between the k-points): 95 s on 4 vCPUs (AMD EPYC)."]}}